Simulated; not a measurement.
{"formula": "C22H18", "space_group": "P-1", "property": "band gap", "method": {"name": "HSE06, without phonons or spin–orbit coupling, but for the values that name the coupling", "program": "dft", "known_error": "In our tests on crystals of molecules or rare-gas atoms, HSE06's gap was 2 to 4.6 eV narrower than our G₀W₀'s and 3.8 narrower than one measured band gap, though 0.3 above one edge of absorption."}, "notes": ["Coordinates of k are in the reciprocal axes of the conventional cell."], "values": {"band_gap_eV": 4.51, "gap_type": "indirect", "valence_top_at": "Γ", "conduction_bottom_at": "zone-boundary point k = (0, 0, 0.5)", "least_direct_gap_eV": 4.56, "least_direct_gap_at": "zone-boundary point k = (0, 0, 0.5)", "band_gap_with_spin_orbit_eV": 4.51}, "structure": {"cell": {"a": 5.32, "b": 5.711, "c": 12.046, "alpha": 87.65, "beta": 76.59, "gamma": 66.63}, "sites": [["C", "2i", 0.0449, -0.0028, 0.3273], ["C", "2i", 0.0569, 0.3657, 0.2664], ["C", "2i", 0.0344, 0.7352, 0.6146], ["C", "2i", 0.0697, 0.0514, 0.1], ["C", "2i", 0.1071, 0.7518, 0.9538], ["C", "2i", 0.1363, 0.0993, 0.2067], ["C", "2i", 0.1771, 0.8023, 0.0516], ["C", "2i", 0.2723, 0.1766, 0.4026], ["C", "2i", 0.3515, 0.9086, 0.3441], ["C", "2i", 0.3644, 0.2757, 0.2833], ["C", "2i", 0.4435, 0.0081, 0.2251], ["H", "2i", 0.0608, 0.4508, 0.7646], ["H", "2i", 0.084, 0.1142, 0.6566], ["H", "2i", 0.1902, 0.5568, 0.9186], ["H", "2i", 0.2266, 0.6338, 0.5498], ["H", "2i", 0.314, 0.6458, 0.0921], ["H", "2i", 0.3272, 0.2085, 0.4806], ["H", "2i", 0.3679, 0.093, 0.8413], ["H", "2i", 0.4696, 0.7254, 0.3752], ["H", "2i", 0.4939, 0.3864, 0.2652]], "relaxed_in": "r²SCAN+rVV10", "starting_structure": "a measured one from the Crystallography Open Database"}, "ground_state": {"method": "r²SCAN+rVV10", "program": "dft", "energy_above_hull_meV_per_atom": 421, "band_gap_eV": 3.68, "magnetic_order": "none"}, "notes_on_the_results": {"notes": ["At their nearest, the two edges' k-points lie 0.27 Å⁻¹ apart.", "Spin–orbit coupling doesn't change the gap in r²SCAN on this structure, and so is taken not to change HSE06's.", "The remaining notes are on the crystal's structure and ground state.", "Its volume ends 8% smaller than in the measured structure from which it began. The calculation leaves out thermal and zero-point expansion."]}, "run_times": {"this_property": ["HSE06 single point with band energies (40 atoms, 24 k-points, bands at 5 k-points): 21 s on 16 vCPUs (AMD EPYC).", "r²SCAN single point, 2 runs (40 atoms): 5 s (32 k-points) and 11 s (126 k-points) on 16 vCPUs (AMD EPYC).", "r²SCAN single point with band energies, 3 runs (40 atoms, 32 k-points): from 8 s (bands at 52 k-points) to 16 s (bands at 134 k-points) on 16 vCPUs (AMD EPYC), summing to 32 s.", "r²SCAN+SOC single point with band energies (40 atoms, 32 k-points, with a search for the band edges over many further k-points): 13 s on 16 vCPUs (AMD EPYC).", "Together these used 22 vCPU-minutes.", "Of these, the runs added for a study of the band edges with spin–orbit coupling (methods run: r²SCAN, r²SCAN+SOC) used 16 vCPU-minutes.", "A calculation may also rest on runs that weren't added for it."]}}